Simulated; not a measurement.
{"formula": "Be2Sn2As3P", "space_group": "C2", "property": "band gap", "method": {"name": "HSE06, without phonons or spin–orbit coupling, but for the values that name the coupling", "program": "dft", "known_error": "In our tests on 150 semiconductors to which it gave 1 to 4 eV, HSE06 missed the measured gap by 0.3 eV on average, and was up to about 1 eV too narrow in ionic ones."}, "notes": ["HSE06's band edges were sought on its k-mesh, at points where the ground state's bands lie at or near their edges, and where its own levels pointed to a narrower gap. So a place that symmetry doesn't fix is usually taken from those bands, and is only rough.", "The change that spin–orbit coupling makes to the gap is from HSE06 made self-consistent with it.", "In our tests on 16 gaps under 4 eV, HSE06 with the coupling was 0.2 eV narrower than measured on average, and it can be 1 eV narrower in an ionic crystal.", "Coordinates of k are in the reciprocal axes of the conventional cell."], "structure": {"cell": {"a": 12.473, "b": 5.562, "c": 5.56, "beta": 116.28}, "sites": [["Be", "4c", 0.1214, 0, 0.3804], ["Sn", "4c", 0.1241, 0.4877, 0.87], ["As", "2a", 0, 0.7955, 0], ["As", "4c", 0.2499, 0.7439, 0.6951], ["P", "2b", 0, 0.1954, 0.5]], "relaxed_in": "r²SCAN", "starting_structure": "a calculated one from the Open Quantum Materials Database"}, "values": {"band_gap_eV": 1.36, "gap_type": "indirect", "valence_top_at": "Γ", "conduction_bottom_at": "near k = (0.75, 0, 0)", "least_direct_gap_eV": 1.54, "least_direct_gap_at": "near k = (0.08, 0, 0)", "band_gap_with_spin_orbit_eV": 1.26, "least_direct_gap_with_spin_orbit_eV": 1.44}, "ground_state": {"method": "r²SCAN", "program": "dft", "energy_above_hull_meV_per_atom": 3, "band_gap_eV": 0.99, "band_gap_with_spin_orbit_eV": 0.9, "magnetic_order": "none"}, "run_times": {"this_property": ["HSE06 single point with band energies, 2 runs (8 atoms): 28 s (24 k-points, bands at 2 k-points) and 72 s (5×5×5 k-mesh, bands at 3 k-points) on 16 vCPUs.", "HSE06+SOC single point with band energies (8 atoms, 24 k-points, bands at 2 k-points): 4.4 min on 16 vCPUs (Intel Xeon).", "Together these used 97 vCPU-minutes."]}}